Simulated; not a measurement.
{"formula": "TiCr2", "space_group": "P6_3/mmc", "property": "orbital make-up of the electronic states", "method": {"name": "r²SCAN, with Löwdin's projections of the states", "program": "our DFT code", "known_error": "In our tests on 61 crystals, our DFT code and VASP agreed within 0.05 eV on a centre and 1 point on a share nine times in ten, but another choice of orbitals often changes a share by 10 to 60% of itself, and typically moves a centre by 0.1 eV, or by 0.3 for an early metal's d and 0.7 for a metal's p."}, "notes": ["Our DFT code projects the states on free atoms' orbitals, made orthogonal by Löwdin's method, and our own script averages over energy, so counts and shares are approximate.", "A shell's centre is the mean energy of the middle 80% of its filled states, over all its element's atoms, and its marks are the means around their 10% and 90% points. Its count includes its share of the bonds, so a formally empty shell has one too.", "Energies are from the Fermi level, and states are counted down to −17 eV. A shell may have gaps between its marks, so its centre is a mean and needn't be a level. Weight in a distant band can pull a mark far out, and the centre too.", "Densities of states are of both spins, and are converged to about 5%, except beside narrow peaks and in dips. Those at the Fermi level are averaged over about 0.1 eV, so beside a steep edge they take in its tail.", "The rest of the states lies in shells that aren't named, such as most elements' outer s, or in no orbital, as between the atoms. Most metals' empty p shells aren't projected on, so their neighbours' counts and shares take in part of that weight.", "The remaining notes are on the crystal's structure and ground state.", "A real form can lie above another if it is made at high pressure or temperature. DFT can also misrank two forms, as r²SCAN puts rutile above anatase, and hcp Co above bcc.", "r²SCAN puts the magnetic metals Cr, Fe and Co too low in energy beside many of their compounds, so one that has been made can seem unstable, most of all where that element is among its competing phases."], "caution": "The crystal's structure or ground state is in some doubt; see the notes after the results.", "values": {"filled_shells": {"Ti 3d": {"electrons_per_atom": 2.8, "centre_eV": -1.43, "lower_mark_eV": -3.3, "upper_mark_eV": -0.5}, "Cr 3d": {"electrons_per_atom": 5.2, "centre_eV": -1.77, "lower_mark_eV": -3.3, "upper_mark_eV": -0.6}}, "states_at_the_fermi_level_per_eV_per_atom": 0.53, "mean_states_per_eV_per_atom_in_ranges_from_the_fermi_level": {"−1.5 to 0 eV": 1.55, "−0.3 to 0 eV": 0.54, "0 to 0.3 eV": 0.58, "0 to 1.5 eV": 1.08}, "shares_at_the_fermi_level_percent": {"Cr 3d": 72, "Ti 3d": 17, "the rest": 11}, "states_at_the_fermi_level_per_eV_per_atom_of_its_element": {"Ti 3d": 0.27, "Cr 3d": 0.58}}, "structure": {"cell": {"a": 4.856, "c": 7.784}, "sites": [["Ti", "4f", "1/3", "2/3", 0.0604], ["Cr", "2a", 0, 0, 0], ["Cr", "6h", 0.8301, 0.6602, 0.25]], "relaxed_in": "r²SCAN", "starting_structure": "a measured one from the Crystallography Open Database"}, "ground_state": {"method": "r²SCAN", "program": "our DFT code", "energy_above_hull_meV_per_atom": 103, "magnetic_order": "none"}, "notes_on_the_results": {"notes": ["Within 1.5 eV of the Fermi level the density of states, per eV and atom and averaged over about 0.1 eV, is highest (2.24) at −1.00 eV. It stays above half of that from −2.08 to −0.38 eV. Within 1.5 eV of the Fermi level it is lowest (0.52) at −0.15 eV.", "The remaining notes are on the crystal's structure and ground state.", "Its volume ends 6% smaller than in the measured structure from which it began, which is beyond the usual error.", "Another structure of this formula, one from the Materials Project in space group Fd-3m, lies 21 meV per atom below the crystal."]}, "run_times": {"this_property": ["Our DFT code, r²SCAN single point with density of states (12 atoms, 405 k-points, 2,304-point k-mesh for the density of states): 12 s on 16 vCPUs (AMD EPYC)."]}}